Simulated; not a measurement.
{"formula": "NiAuGe2", "space_group": "P-3m1", "property": "optical response and colour of a metal", "method": {"name": "r²SCAN", "program": "dft", "known_error": "In our tests on 21 metals, its reflectance near 633 nm missed the measured one by 4 percentage points in the median, but by 19 to 28 in copper, TiN and AuAl₂, and in an earlier test by 38 in VN."}, "notes": ["The spectrum is that of independent particles, without local fields or spin–orbit coupling. The free electrons' damping isn't calculated, but taken as 0.1 eV. The transitions between bands are smeared by 0.1 eV, and their lifetimes, which would smooth peaks and dips, are left out.", "A reflectance is a flat surface's at normal incidence, and the colour is that of its mirror reflection in daylight. They and ε are means over polarisations. The film is free-standing and has that mean ε, and the sunlight is AM1.5G. The sphere is far smaller than the wavelength, and a value for a range is a mean over photon energy. The dip is the lowest clear local minimum from 390 to 750 nm, and its place is only rough.", "r²SCAN puts the filled d bands of Au too high, so any transitions from them begin too low, in a true metal by some tenths of an eV.", "The lowest plasmon is taken as the first energy at which ε₁ rises through zero with an ε₂ under 2, or under 5 if that zero is sharp. The strongest peak of energy loss can lie far higher. Over 8 eV ε₁ often grazes zero, so the plasmon can be many eV wide, and another zero could have counted. Its energy hasn't been tested against measurement."], "values": {"unscreened_plasma_energy_of_free_electrons_eV": 6.26, "least_unscreened_plasma_energy_over_polarisations_eV": 4.74, "polarisation_of_plasmon_and_onset": "across c", "lowest_plasmon_eV": 17.78, "interband_onset_eV": null, "reflectance_percent": {"450 nm": 51, "550 nm": 62, "633 nm": 64, "650 nm": 65}, "permittivity_at_633_nm": {"ε1": -9.1, "ε2": 22}, "dip_in_reflectance": {"wavelength_nm": 410, "reflectance_percent": 50}, "interband_ε2": {"0.5 eV": 59, "0.75 eV": 43, "1 eV": 44, "1.25 eV": 33, "1.5 eV": 25, "2 eV": 21, "3 eV": 14, "5 eV": 7.0}, "plasmonic_quality_−ε1/ε2_at_633_nm": 0.42, "colour_CIELAB": {"L*": 83, "a*": 1, "b*": 9, "C*": 9}, "sunlight_absorbed_by_an_opaque_piece_percent": 33, "daylight_through_a_10_nm_film_percent": 25, "width_of_hyperbolic_range_eV": 0.0, "absorption_of_a_small_sphere_in_water_um2_per_um3": {"400 to 700 nm": 16, "700 to 1350 nm": 3.5}, "mean_interband_ε2_from_800_to_2500_nm": 40}, "structure": {"cell": {"a": 3.788, "c": 5.214}, "sites": [["Ni", "1a", 0, 0, 0], ["Au", "1b", 0, 0, 0.5], ["Ge", "2d", "1/3", "2/3", 0.1943]], "relaxed_in": "r²SCAN", "starting_structure": "a calculated one, made by putting other elements into a structure from the Materials Project or the Crystallography Open Database and relaxing it with the learned potential PET-OMat"}, "ground_state": {"method": "r²SCAN", "program": "dft", "energy_above_hull_meV_per_atom": 42, "magnetic_order": "none"}, "notes_on_the_results": {"notes": ["The free electrons' plasma energy is 6.26 eV (6.9 across c and 4.7 along c). The plasmon is given for light polarised across c, where the crystal conducts best. With the transitions between bands, the lowest plasmon lies at 17.78 eV, where that polarisation's ε₁ rises through zero and ε₂, with the free electrons' part, is 0.70.", "For light polarised across c, the ε₂ of the transitions between bands is already over 1 at 0.3 eV, the lowest energy that is looked at, so no onset is given. A clear window, in which it stays under 1 just above the plasmon, is looked for only where the plasmon lies under 5 eV.", "At 633 nm, depending on the polarisation, it reflects 66% across c and 62% along c, a contrast of 4 points.", "The absorption of a small sphere of it in water has no strong, clear peak between 0.5 and 5 eV, but rises to 79 μm² per μm³ by 5 eV. The sphere's plasmon needs ε₁ near −3.5 and a small ε₂.", "From 0.79 eV to 1.76 eV, ε₁ is negative for one polarisation and positive for another, and that is the widest of several such stretches. But to count as hyperbolic it has to be larger in size than ε₂ in both, and no such range is 0.05 eV wide. Within that stretch it comes nearest at 1.17 eV, where ε is −40 + 43i across c and 9.2 + 31i along c."]}, "run_times": {"this_property": ["r²SCAN single point with independent-particle optics (4 atoms, 972 k-points, 26 empty bands, k·p interpolation between the k-points): 8.9 min on 4 vCPUs (Intel Xeon Platinum 8488C)."]}}